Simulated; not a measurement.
{"film": "amorphous In–Ga oxide (In:Ga = 1:2)", "defect": "one added H", "method": "Plane-wave PAW DFT in VASP 6.6.1, with the potentials In_d, Ga_d_GW, Zn, O and H, at 450 eV, in a periodic amorphous cell of about 72 metal atoms, made self-consistent at the one k-point (¼, ¼, ¼). Each run begins with a rough one in PBEsol, which in a charged cell gives a BRMIX warning, as it starts from neutral atoms. Every run is a single point at a structure that r²SCAN relaxed in our DFT code, in a cell that a learned potential had quenched. A defect's structure is a minimum from a search about one site. It needn't be the lowest there, nor its charge the stable one. The cell has one defect for about 100 O, and a uniform background cancels any charge. Its O are matched to the perfect film's by the least movement, which also names any vacant site, and a distance from the defect is from the nearest of that site and its H. r²SCAN and LAK are meta-GGAs, and HSE06 is a screened hybrid. A shift is a core electron's binding energy, as XPS sees it, less its element's mean in the perfect cell. An initial-state shift has no hole, and is that of the depth of r²SCAN's 1s level, for the metals too. A shift with the hole comes from the cost in total energy of taking an electron from one atom's O 1s, In 3d, Ga 2p or Zn 2p shell and out of the cell, while the valence electrons relax, without spin, and the atoms and the other core electrons are held. That cost less the 1s level's depth is set against its mean over eight O, or two atoms of that metal, drawn at random from the perfect cell, and the difference is added to the initial-state shift. A defect's cell is aligned with the perfect one on the levels of the half of the atoms that lie furthest from the defect. The atoms described are any hydroxyl's O, the nearest metal to any H on metal and, where electrons are trapped, the nearby metal or pair of metals whose spheres gain most s electrons in r²SCAN. Beside an H, those must also match the metals that hold the electrons in our DFT code. If that leaves no O or no metal, the most changed one is added, which is that within 4 Å whose 1s level the defect moves most, up or down. In, Ga and Zn count as bonded to O within 2.65, 2.35 and 2.5 Å, and to H within 2.45, 2.2 and 2.25, and H to O within 1.3.", "film's_making": "The film is modelled by 8 cubic, periodic and stoichiometric cells of 180 atoms, with no surface and no hydrogen of their own. A learned potential cooled each from a melt, at 10 K/ps from 1,900 to 700 K, at no pressure. r²SCAN relaxed the cells to zero pressure, though a cube keeps a shear stress of about 1 GPa, and aged them: it put a vacancy (neutral, and +2) or a proton at each O, or a hydride beside each metal atom, relaxed, undid that and relaxed again, and kept any form that was over 0.04 eV lower with no O–O or metal–metal bond. A wider search can still find lower ones. A sputtered or ALD film isn't made so, and its structure may differ.", "known_errors": "An initial-state shift can have the wrong sign beside a defect: in our first 450 or so defects, r²SCAN's hole added 0.4 to 1.0 eV at a hydroxyl, and took 0.3 to 1.0 eV from a metal with trapped electrons, 0.2 ± 0.1 from a hydride's metal and 0.1 ± 0.2 from an O beside a vacancy. Beside a charged defect that was alone, with no free carriers, the shifts would be roughly 0.2 eV higher for each positive charge and lower for each negative one, which can be 100% of them, and that isn't added. The few drawn atoms leave the zero of the shifts with a hole unsure by about 0.04 eV, or 8% of a shift of 0.5 eV. In five defects' cells, a cutoff of 600 eV or four k-points moved r²SCAN's shifts by at most 0.01 eV, or 2% of their mean size. Between gases, such shifts were within about 5% of those of PySCF with all electrons, though each metal had only two or three gases. No larger cell was tried, and no second code has repeated a film.", "lab_check": "Against hydroxyls' measured O 1s shifts in eight crystalline hydroxides and oxyhydroxides, r²SCAN's were 14% (0.16 eV) off on average, mostly too small, which passes our bar of 25%. LAK's and HSE06's were 12% off. In amorphous InGaZnO₄, ZnGa₂O₄ and ZnAl₂O₄, seven separations of O 1s from a metal's line, less the same in that metal's own oxide, were 92% (0.23 eV) off in r²SCAN, which misses that bar, though the sources themselves scatter by 0.1 to 0.3 eV. The shifts of metal–metal bonds in GaSe and InSe had the right sign and were 33% too small, but are too few for a test. No shift at a vacancy or a hydride was checked.", "series": "XPS shifts: added H atoms in amorphous In–Ga oxide (In:Ga = 1:2)", "cell": {"name": "cell 8, site 95", "atoms_with_no_defect": "In24 Ga48 O108", "side_Å": 13.18, "film's_density_g/cm³": 5.82}, "charge": "−1", "hydrogen_is": "H on metal", "atoms_within_4_Å_of_the_defect_or_described_below,_by_their_numbers_in_this_cell,_xyz_in_Å": "H 180: 0.00 0.00 0.00; Ga 41: 1.53 0.22 -0.48; In 16: 0.11 -0.69 1.95; O 153: -1.91 -0.32 1.29; O 177: 0.13 1.21 -2.04; O 95: 2.10 -0.33 1.25; O 125: 1.47 -1.62 -1.36; O 167: -1.39 -1.97 -1.28; Ga 45: -2.58 -0.91 -0.29; O 135: 1.31 2.44 0.08; Ga 62: 0.16 -2.71 -0.60; Ga 32: -0.33 2.65 -0.92; In 9: -0.84 -0.48 -2.79; O 82: -0.05 -2.72 1.22; O 145: -0.47 1.28 2.71; Ga 68: -2.13 1.49 1.71; O 132: -1.27 2.78 0.65; O 96: 2.83 0.89 -1.62; O 175: -2.88 0.13 -1.85; In 23: 0.50 3.03 2.03", "about_this_form": ["This form came from a search for H on metal, which usually isn't the lowest at this charge: in r²SCAN a hydroxyl beside a metal–metal bond is often lower."], "atoms": [{"line": "O 1s of atom 95", "is": "the most changed O within 4 Å", "neighbours_(and_how_many_O_each_metal_has)": "Ga at 1.90 Å (5 O), In at 2.12 Å (5 O), In at 2.14 Å (5 O)", "from_the_defect_Å": 2.47, "in_the_perfect_film": "Ga at 1.82 Å (5 O), In at 2.10 Å (5 O), In at 2.21 Å (5 O)", "moved_from_there_Å": 0.39, "initial-state_shift_in_r²SCAN_eV": -0.44, "of_which_the_change_from_the_perfect_film_eV": -0.41, "shift_with_the_hole_eV": {"r²SCAN": -0.74, "LAK": -0.75, "HSE06": -0.78}}, {"line": "Ga 2p of atom 41", "is": "the nearest metal to an H on metal", "neighbours": "O at 1.85, 1.90, 2.04, 2.30 and 2.32 Å; H at 1.62 Å; nearest metal In at 2.96 Å", "from_the_defect_Å": 1.62, "in_the_perfect_film": "O at 1.82, 1.85, 1.91, 2.12 and 2.16 Å; nearest metal Ga at 2.88 Å", "moved_from_there_Å": 0.15, "initial-state_shift_in_r²SCAN_eV": 0.03, "of_which_the_change_from_the_perfect_film_eV": -0.28, "shift_with_the_hole_eV": {"r²SCAN": -0.2, "LAK": -0.12, "HSE06": -0.22}}], "other_atoms_within_4_Å": {"columns": "the atom (and its neighbours), its distance from the defect in Å, its initial-state shift in r²SCAN, and the change in that from the perfect film, in eV", "rows": ["In 16 (5 O and 1 H, was 5 O) 2.07 -0.23 -0.05", "O 153 (InGa2) 2.32 -0.41 -0.19", "O 177 (In2Ga2, was InGa2) 2.38 0.16 -0.41", "O 125 (Ga3, was InGa3) 2.57 0.41 -0.30", "O 167 (InGa2) 2.73 0.37 0.03", "Ga 45 (4 O) 2.75 -0.03 0.16", "O 135 (InGa3) 2.77 -0.20 -0.20", "Ga 62 (4 O) 2.78 0.20 -0.15", "Ga 32 (4 O, was 5 O) 2.82 0.03 -0.10", "In 9 (6 O) 2.95 0.45 -0.08", "O 82 (InGa2) 2.98 0.24 -0.09", "O 145 (In2Ga2) 3.03 -0.45 0.11", "Ga 68 (5 O) 3.12 -0.44 -0.12", "O 132 (InGa2) 3.12 -0.46 0.04", "O 96 (In2Ga2) 3.38 -0.26 -0.22", "O 175 (In2Ga2, was InGa2) 3.43 0.09 0.10", "In 23 (6 O) 3.68 -0.41 0.08"]}, "initial-state_shifts_in_r²SCAN_of_the_cell's_108_O": {"mean_change_from_the_perfect_film_of_the_11_within_4_Å_eV": -0.14, "greatest_eV": {"here": 0.77, "at_the_same_sites_in_the_perfect_film": 0.97}, "number_over_+0.8_eV": {"here": 0, "at_the_same_sites_in_the_perfect_film": 3}}, "rough_addition_to_the_shifts_beside_the_defect_if_it_were_alone,_with_no_background_or_free_carriers,_as_a_point_charge_in_the_film's_calculated_static_permittivity_eV": -0.2, "mean_seconds_for_one_hole_on_16_vCPUs,_with_the_last_two_starting_from_r²SCAN's_orbitals": {"the start in PBEsol": 340, "r²SCAN": 474, "LAK": 628, "HSE06": 3194}, "run_times": ["r²SCAN ground state, with core levels and field gradients, in VASP, 2 runs (180 to 181 atoms): 631 to 852 s each on 16 vCPUs (AMD EPYC).", "single points with a core hole in r²SCAN, then LAK, then HSE06, in VASP, 2 runs (181 atoms): 4,195 to 5,079 s each on 16 vCPUs (AMD EPYC).", "LAK ground state, with core levels and field gradients, in VASP (181 atoms): 837 s on 16 vCPUs (AMD EPYC).", "HSE06 ground state, with core levels and field gradients, in VASP (181 atoms): 4,379 s on 16 vCPUs (AMD EPYC)."]}